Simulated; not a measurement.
{"formula": "Ba2ZnSnSe5", "space_group": "Cmc2_1", "property": "band gap", "method": {"name": "HSE06, without phonons or spin–orbit coupling, but for the values that name the coupling", "program": "dft", "known_error": "In our tests on 27 semiconductors to which it gave under 1 eV, HSE06 missed the measured gap by 0.2 eV on average."}, "notes": ["The change that spin–orbit coupling makes to the gap is from HSE06 made self-consistent with it.", "In our tests on 16 gaps under 4 eV, HSE06 with the coupling was 0.2 eV narrower than measured on average, and it can be 1 eV narrower in an ionic crystal."], "values": {"band_gap_eV": 0.7, "gap_type": "direct", "valence_top_at": "Γ", "conduction_bottom_at": "Γ", "least_direct_gap_eV": 0.7, "band_gap_with_spin_orbit_eV": 0.64, "least_direct_gap_with_spin_orbit_eV": 0.64}, "structure": {"cell": {"a": 4.193, "b": 18.871, "c": 12.931}, "sites": [["Ba", "4a", 0, 0.1116, 0], ["Ba", "4a", 0, 0.1261, 0.3857], ["Zn", "4a", 0, 0.4348, 0.2581], ["Sn", "4a", 0, 0.2134, 0.6723], ["Se", "4a", 0, 0.0699, 0.6553], ["Se", "4a", 0, 0.2823, 0.0326], ["Se", "4a", 0, 0.3029, 0.3182], ["Se", "4a", 0, 0.3516, 0.6908], ["Se", "4a", 0, 0.501, 0.4144]], "relaxed_in": "r²SCAN+rVV10", "starting_structure": "a calculated one from the Alexandria database"}, "ground_state": {"method": "r²SCAN+rVV10", "program": "dft", "energy_above_hull_meV_per_atom": 52, "band_gap_eV": 0.29, "band_gap_with_spin_orbit_eV": 0.23, "magnetic_order": "none"}, "notes_on_the_results": {"notes": ["The coupling changes the ground state's gap by at most a third, and on average narrows its direct gaps by under a third of the least one, so the bands are taken not to be inverted by it."]}, "run_times": {"this_property": ["HSE06 single point with band energies, 2 runs (18 atoms, 60 k-points): 61 s (bands at 2 k-points) and 79 s (bands at 5 k-points) on 32 vCPUs (AMD EPYC).", "HSE06 single point with band energies, 4 runs (18 atoms): from 27 s (10 k-points, bands at 2 k-points) to 85 s (10 k-points, bands at 4 k-points) on 16 vCPUs (AMD EPYC), summing to 3.9 min.", "HSE06+SOC single point with band energies, 2 runs (18 atoms, 20 k-points): 3.8 min (bands at 1 k-point) and 6.9 min (bands at 5 k-points) on 32 vCPUs (Intel Xeon).", "Together these used 7.9 vCPU-hours."]}}